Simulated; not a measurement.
{"formula": "IrPd2Sb6", "space_group": "P-31m", "property": "Mössbauer parameters", "of": {"nucleus": "193Ir"}, "method": {"name": "r²SCAN", "program": "dft", "known_error": "These runs use's own PAW data, which differ from the ground state's."}, "notes": ["Spin–orbit coupling is left out, which can move the gradients at and beside Ir and Sb. In our tests it moved some heavy elements' by next to nothing, and Bi's in Bi₂Se₃ by over half."], "structure": {"cell": {"a": 6.831, "c": 5.235}, "sites": [["Ir", "1a", 0, 0, 0], ["Pd", "2d", "1/3", "2/3", 0.5], ["Sb", "6k", 0.352, 0, 0.2205]], "relaxed_in": "r²SCAN", "starting_structure": "a calculated one from the Alexandria database"}, "values": {"sites": {"Ir": {"isomer_shift_mm_per_s": -0.65, "quadrupole_splitting_mm_per_s": -1.28, "Vzz_1e21_V_per_m2": -8.29, "asymmetry": 0, "Vzz_axis": "along c"}}}, "ground_state": {"method": "r²SCAN", "program": "dft", "energy_above_hull_meV_per_atom": 107, "magnetic_order": "none"}, "notes_on_the_results": {"notes": ["The parameters are for atoms at rest. Velocities are for the γ ray of 73 keV. The splitting has the sign of eQVzz, for the ground level's tabulated quadrupole moment Q of +751 mb (Stone, IAEA, INDC(NDS)-0833, 2021).", "By Löwdin's projections in the DFT code, Ir's d orbitals hold 8.18 electrons, and dxy + dx²−y² − (dxz + dyz)/2 − dz² is −0.21, with z along the axis of Vzz. These counts move charge from anions to cations, so they compare only between sites with like neighbours, and to about 0.03 electron. A positive imbalance makes Vzz more positive, but uneven p orbitals, which aren't counted, often outweigh it.", "The isomer shift is against Ir metal, from the density at the nucleus by a straight line that is fitted to the measured shifts of 7 sites. So few sites make the known error itself unsure, and five of them are complex ions, which we calculated in salts of our own choice."]}, "run_times": {"this_property": ["r²SCAN single point with electric field gradients (9 atoms, 2,304 k-points): 2.7 min on 4 vCPUs (Intel Xeon).", "r²SCAN single point with electric field gradients on a coarser k-mesh as a check (9 atoms, 1,200 k-points): 87 s on 4 vCPUs (Intel Xeon).", "r²SCAN single point (9 atoms, 640 k-points): 30 s on 4 vCPUs (Intel Xeon).", "Together these used 19 vCPU-minutes."]}}